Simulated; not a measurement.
{"formula": "NbCoAs", "space_group": "Pnma", "property": "electric field gradients and quadrupole couplings", "method": {"name": "r²SCAN", "program": "dft", "known_error": "In our tests on 74 crystals, none a known magnet or with a U, 83 quadrupole couplings lay typically 10% from the measured ones, but small ones can be far off, and in four salts with nearly degenerate d orbitals Fe's Mössbauer splittings were mostly 1.6 to 3 times too large."}, "notes": ["The gradients are for atoms at rest. Vzz is the tensor's principal value of largest size. A coupling is the size of eQVzz/h, for the isotope's tabulated quadrupole moment Q (Stone, IAEA, INDC(NDS)-0833, 2021).", "The gradients are those of the magnetic state, whose order, uneven filling of the orbitals or slight distortion can give a site a gradient or an asymmetry that the structure's symmetry forbids. Where it makes a site's atoms differ, the largest is given. An NQR line leaves out the hyperfine field of that order, which would split it.", "The remaining notes are on the crystal's structure and ground state.", "r²SCAN puts the magnetic metals Cr, Fe and Co too low in energy beside many of their compounds, so one that has been made can seem unstable, most of all where that element is among its competing phases.", "r²SCAN can give a metal moments that are too large, or that the real one lacks, and can choose the wrong order."], "caution": "Some of these results are doubtful; see the notes after them.", "values": {"sites": {"Nb": {"Vzz_1e21_V_per_m2": -3.74, "asymmetry": 0.99, "isotope": "93Nb", "quadrupole_coupling_size_MHz": 28.9, "highest_NQR_line_MHz": 4.42}, "Co": {"Vzz_1e21_V_per_m2": 1.42, "asymmetry": 0.56, "isotope": "59Co", "quadrupole_coupling_size_MHz": 14.4, "highest_NQR_line_MHz": 2.98}, "As": {"Vzz_1e21_V_per_m2": 3.76, "asymmetry": 0.12, "Vzz_axis": "towards a neighbouring Co", "isotope": "75As", "quadrupole_coupling_size_MHz": 28.3, "highest_NQR_line_MHz": 14.2}}}, "structure": {"cell": {"a": 6.302, "b": 3.715, "c": 7.139}, "sites": [["Nb", "4c", 0.02, 0.25, 0.1712], ["Co", "4c", 0.1462, 0.25, 0.5659], ["As", "4c", 0.28, 0.25, 0.8793]], "relaxed_in": "r²SCAN", "starting_structure": "a calculated one from the Materials Project"}, "ground_state": {"method": "r²SCAN", "program": "dft", "energy_above_hull_meV_per_atom": 32, "magnetic_order": "ferromagnetic"}, "notes_on_the_results": {"notes": ["Among the atoms of As, Vzz lies along 2 different directions.", "By Löwdin's projections, As's p orbital along the axis of Vzz holds 1.23 electrons, and the two across it 1.26 each on average. These counts move charge from anions to cations, so they compare only between sites with like neighbours, and to about 0.03 electron. In our tests an imbalance of under 0.2 electron followed the gradient poorly.", "At Nb and Co, a coarser mesh of k-points may change the gradient by up to a quarter, or by 0.04 × 10²¹ V/m² where it is small.", "Where the asymmetry is near 1, Vzz's sign and axis say little."]}, "run_times": {"this_property": ["r²SCAN single point with electric field gradients, 2 runs (12 atoms, spin-polarised): 49 s (540 k-points) and 79 s (1,120 k-points) on 16 vCPUs (AMD EPYC).", "r²SCAN single point (12 atoms, 528 k-points, spin-polarised): 58 s on 16 vCPUs (AMD EPYC).", "Together these used 50 vCPU-minutes."]}}